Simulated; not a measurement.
{"formula": "ZnPuO4", "space_group": "Pnc2", "property": "relaxed structure and formation energy", "method": {"name": "r²SCAN", "program": "dft", "known_error": "On compounds of Pa to Cm in our tests, with or without rVV10, it missed over 50 measured formation enthalpies by 0.07 to 0.08 eV per atom and 147 volumes by 2.2% on average."}, "notes": ["A learned potential took the relaxation's first steps, and DFT finished it. No distortion of lower symmetry was looked for, except any that an order of spins or orbitals brings, so the crystal may be unstable against one.", "The values with spin–orbit coupling rest on a further run, with no atom moved and the spins started along c. All the others leave it out. With Pa to Cm we haven't tested the coupling's effect on the formation energy against measurement, and it can differ much between functionals and between programs.", "The hull is built from a list of measured and predicted phases of these elements, in the same method. Most of those were relaxed by a learned potential and then loosely by DFT, which in a few left the potential's cell as it was.", "In our tests the cohesive energies of Th to Cm missed by up to 1 eV per atom.", "The density takes Pu's mass number as 244.", "A label such as O1 counts that element's sites, in the structure's order.", "The formation energy is relative to hcp Zn, distorted δ-Pu (not its usual form, antiferromagnetic in r²SCAN, unlike the real metal) and O₂ molecules.", "Our list of phases has no other structure of this formula, so none was compared.", "A partly filled 5f shell has several states in r²SCAN, and a calculation can end in one that is up to 0.1 eV per atom above the lowest, with another gap and another ranking of the magnetic orders.", "The moments on plutonium are the spins alone, without the orbital moment, which opposes the spin and is usually as large or larger. The real moments on plutonium, and their order, may be quite different, or they may vanish.", "Plutonium has no stable isotope, so this crystal is radioactive.", "r²SCAN can choose the wrong magnetic order, or give one to a crystal that really has none."], "caution": "Some of these results are doubtful; see the notes after them.", "values": {"formation_energy_eV_per_atom": -2.276, "energy_above_hull_meV_per_atom": 64, "cohesive_energy_eV_per_atom": 4.96, "band_gap_eV": 0.68, "gap_is_direct": true, "least_direct_gap_eV": 0.68, "density_g_per_cm3": 8.11, "volume_Å3_per_atom": 12.74, "magnetic_order": "ferromagnetic", "kind_of_order_is_decided_in_this_method": false, "net_moment_μB_per_formula_unit": 2.0, "formation_energy_with_spin_orbit_eV_per_atom": -2.352, "band_gap_with_spin_orbit_eV": 0.62, "dimensions_of_bonding": 3, "is_polar": true, "nearest_neighbours_Å": {"Pu–O": 1.86, "Zn–O": 1.96}, "neighbours": {"Zn": "6 O (2 at 1.96, 2 at 2.03 and 2 at 2.49 Å) [ZnO₆ octahedron, uneven bonds, angles 76 to 114°]", "Pu": "6 O (2 at 1.86, 2 at 2.18 and 2 at 2.22 Å, the nearest two 174° apart) [PuO₆ octahedron, uneven bonds, angles 84 to 98°]", "O1": "1 Pu at 1.86 Å and 2 Zn at 2.03 and 2.49 Å", "O2": "1 Zn at 1.96 Å and 2 Pu at 2.18 and 2.22 Å"}, "shortest_distances_of_other_pairs_Å": {"Zn–Pu": 3.24, "Zn–Zn": 3.95, "Pu–Pu": 3.95}, "lowest_mixture_of_other_formulas": [{"formula": "PuO2", "space_group": "Fm-3m", "share_of_atoms": 0.5, "formation_energy_eV_per_atom": -3.581, "structure_is_from": "the Materials Project"}, {"formula": "ZnO", "space_group": "P6_3mc", "share_of_atoms": 0.333, "formation_energy_eV_per_atom": -1.636, "structure_is_from": "the Materials Project"}, {"formula": "O2", "space_group": "C2/m", "share_of_atoms": 0.167, "formation_energy_eV_per_atom": -0.028, "structure_is_from": "the Materials Project"}], "energy_above_that_mixture_meV_per_atom": 64}, "structure": {"cell": {"a": 4.997, "b": 4.981, "c": 6.144}, "sites": [["Zn", "2a", 0, 0, 0], ["Pu", "2b", 0.5, 0, 0.3355], ["O", "4c", 0.2069, 0.2294, 0.319], ["O", "4c", 0.3101, 0.7227, 0.5725]], "relaxed_in": "r²SCAN", "before_relaxation": {"source": "a calculated one from the Alexandria database", "space_group": "Pnc2", "cell": {"a": 5.113, "b": 4.987, "c": 6.163}, "sites": [["Zn", "2a", 0, 0, 0], ["Pu", "2b", 0.5, 0, 0.3297], ["O", "4c", 0.2011, 0.2254, 0.3154], ["O", "4c", 0.3159, 0.7252, 0.5679]]}}, "notes_on_the_results": {"notes": ["Through its 6 O, Zn shares edges with 2 Pu, and corners with 4 Zn (Zn–O–Zn 122°) and 4 Pu. Through its 6 O, Pu shares edges with 2 Zn, and corners with 4 Zn and 4 Pu (Pu–O–Pu 128°).", "The magnetic order is undecided, since the lowest states are too close to rank with confidence.", "The gap depends on the order: in r²SCAN and on the same k-points, another state, with opposed spins and no net moment, has a gap that is 0.10 eV wider.", "The band gap is direct, at the zone-boundary point k = (0.5, 0, 0). Both edges of the gap belong to the majority spin. r²SCAN puts the filled 5f levels of plutonium too high and the empty ones too low, so the real gap may be much wider than r²SCAN's, as it was by 1.5 to 2 eV in our tests of three dioxides. Here k is in the reciprocal axes of the conventional cell.", "Spin–orbit coupling changes the gap by at most a third, and on average narrows the direct gaps by under a third of the least one, so the bands are taken not to be inverted by it."]}, "run_times": {"relaxation_and_ground_state": ["The learned potential PET-OMat, first guess at the structure, which DFT may not use (12 atoms): 10 s on 4 vCPUs (AMD EPYC).", "r²SCAN single point, 8 runs (12 atoms): from 16 s (120 k-points, light settings) to 96 s (72 k-points, spin-polarised) on 4 vCPUs, summing to 9.0 min.", "r²SCAN single point, 21 runs (spin-polarised): from 14 s (24 atoms, 54 k-points, light settings) to 3.3 min (48 atoms, 32 k-points, light settings) on 16 vCPUs, summing to 15 min.", "r²SCAN relaxation (12 atoms, 120 k-points, spin-polarised, 9 steps): 59 s on 16 vCPUs (AMD EPYC).", "r²SCAN single point with band energies, 2 runs (12 atoms, 240 k-points, spin-polarised): 21 s (bands at 21 k-points) and 1.7 min (bands at 171 k-points) on 16 vCPUs.", "r²SCAN single point with band energies (12 atoms, 72 k-points, bands at 17 k-points, spin-polarised): 80 s on 4 vCPUs (Intel Xeon).", "r²SCAN+SOC single point with band energies, 2 runs (12 atoms, 72 k-points): 63 s (bands at 17 k-points) and 2.3 min (with a search for the band edges over many further k-points) on 16 vCPUs (AMD EPYC).", "Together these used 6.3 vCPU-hours."]}}